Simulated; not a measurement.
{"material": "amorphous AlYO₃ on GaAs", "family": "amorphous insulators on silicon, germanium and other cubic channels", "design": {"channel": "GaAs", "host": "Al", "guest": "Y", "share": 0.5, "nitrogen": 0}, "what": "one periodic stack of amorphous AlYO₃ and GaAs(001), with two interfaces", "formula": "Al28Ga48Y28As40O96", "method": "A stack is periodic, with two abrupt interfaces on GaAs(001), and has no native oxide, interlayer, hydrogen or fixed charge. Both of the channel's faces end in Ga. The insulator has just enough extra anions to take the electrons of the faces' cut bonds. The insulator was melted and quenched between the faces by the learned potential PET-MAD, with every mass set to 25 u, under restraints that keep the channel whole, its back bonds free of anions, the anions apart and the film unpolarised. Then r²SCAN relaxed it for up to about eight steps at one k-point, with the channel's inner planes held, and lined up the two sides by the potentials at their atoms. The insulator's edges are medians over 6 cells of the glass alone, which PET-MAD quenched and r²SCAN relaxed. They are from PBE0 with 1/ε∞ of exact exchange, in one snapshot of PET-MAD's zero-point and 300 K vibrations. The channel's edges are HSE06's at r²SCAN's lattice, with the valence edge raised as spin–orbit coupling raises r²SCAN's. The code is our DFT code, but for the channel's lattice and spin–orbit shift and the glass's ε∞, which are VASP's.", "check_against_measurements": {"summary": "This method failed its check, against internal photoemission from one group on 12 channels and photoemission from seven groups on silicon. Between channels, a change in the insulator's conduction edge over the channel's valence edge was 0.68 eV off (root mean square), where 0.5 was allowed and predicting no change gives 0.70. A change of insulator was 0.69 eV off for electrons, against 0.64, and 0.87 for holes, against 0.92. Without silica, both were about twice as far off as predicting no change. Against internal photoemission, the conduction edges of insulators other than silica lay 0.5 eV too low on silicon, on average, and 0.5 eV too high on germanium. Barriers for holes were 0.7 eV too high on average, and Al₂O₃'s and HfO₂'s on silicon 0.9 to 2.3 eV too high. Nine of the alloy channels weren't compared, SiGe among them. The channel's gap, which the barrier for electrons subtracts, is unchecked, as are the density, the permittivity and the bonds.", "properties": {}}, "caveats": ["The potential feels no long-range field, and it sets where the ions near the interface end up, and so the interface's dipole. Melting eight pairs again in r²SCAN moved their mean barriers by up to 0.7 eV, and the standard errors leave that out.", "A stack has a gap if r²SCAN gives it over 0.3 eV at its one k-point. The others are averaged in, and the mean is unsound if they are the majority.", "By our own rule, a cell is partly crystallised if its cations' strongest Bragg peak is over half a perfect crystal's. Glassy ones have 0.15 to 0.4 of it, and some lie between.", "The hybrid's gaps of these glasses can miss those of real films by about 2 eV either way. Silica's is 9.9 eV against a measured 8.9 (Afanas'ev and Stesmans, 2000)."], "against_photoemission": "This very pair wasn't compared. In the check's Al₂O₃ on GaAs, the insulator's conduction edge over the channel's valence edge is 0.12 eV below one group's measured value, and the barrier for holes is 1.19 eV above what follows from that group's gap of the insulator. In the check's AlLaO₃ on GaAs, the insulator's conduction edge over the channel's valence edge is 0.48 eV above one group's measured value, and the barrier for holes is 0.13 eV below what follows from that group's gap of the insulator. This design may miss by another amount.", "this_stack": {"electron_barrier_ev": 1.818, "hole_barrier_ev": 3.368, "r2scan_gap_at_one_k_point_ev": 1.795}, "mean_of_all_stacks": {"electron_barrier_ev": 2.01, "hole_barrier_ev": 3.177, "percent_with_a_gap": 100.0}, "partly_crystallised": false, "strongest_bragg_peak_of_the_cations": 0.165, "mean_atom_of_the_channel_faces": {"bonds_to_insulator_anions": 2.0, "bonds_to_insulator_cations": 0.062, "bonds_along_the_face": 0.0, "share_with_under_four_bonds": 0.0}, "largest_force_left_ev_angstrom": 0.044, "quench_ps": 13.8, "structure_from_learned_potential": {"lattice_angstrom": [[11.336, 0.0, 0.0], [0.0, 11.336, 0.0], [0.0, 0.0, 32.423]], "sites_fractional": [["Ga", 0.9752, 0.9905, 0.4372], ["Ga", 0.2835, 0.2892, 0.4404], ["Ga", 0.0252, 0.5044, 0.4374], ["Ga", 0.2226, 0.7333, 0.4386], ["Ga", 0.5214, 0.0107, 0.4359], ["Ga", 0.7302, 0.2385, 0.4433], ["Ga", 0.5012, 0.4945, 0.4386], ["Ga", 0.7759, 0.7768, 0.4393], ["As", 0.1381, 0.3771, 0.3924], ["As", 0.376, 0.1291, 0.398], ["As", 0.122, 0.88, 0.3953], ["As", 0.3769, 0.6307, 0.3965], ["As", 0.6302, 0.3767, 0.3957], ["As", 0.8679, 0.1317, 0.3946], ["As", 0.6338, 0.8763, 0.3927], ["As", 0.8778, 0.6225, 0.3971], ["Ga", 0.0016, 0.2505, 0.3509], ["Ga", 0.2505, 0.0031, 0.3517], ["Ga", 0.9994, 0.7493, 0.3513], ["Ga", 0.2567, 0.505, 0.3493], ["Ga", 0.5009, 0.2507, 0.3514], ["Ga", 0.7516, 0.0053, 0.349], ["Ga", 0.502, 0.752, 0.3506], ["Ga", 0.7534, 0.5035, 0.3511], ["As", 0.125, 0.125, 0.3059], ["As", 0.375, 0.375, 0.3059], ["As", 0.125, 0.625, 0.3059], ["As", 0.375, 0.875, 0.3059], ["As", 0.625, 0.125, 0.3059], ["As", 0.875, 0.375, 0.3059], ["As", 0.625, 0.625, 0.3059], ["As", 0.875, 0.875, 0.3059], ["Ga", 0.0, 0.0, 0.2622], ["Ga", 0.25, 0.25, 0.2622], ["Ga", 0.0, 0.5, 0.2622], ["Ga", 0.25, 0.75, 0.2622], ["Ga", 0.5, 0.0, 0.2622], ["Ga", 0.75, 0.25, 0.2622], ["Ga", 0.5, 0.5, 0.2622], ["Ga", 0.75, 0.75, 0.2622], ["As", 0.125, 0.375, 0.2185], ["As", 0.375, 0.125, 0.2185], ["As", 0.125, 0.875, 0.2185], ["As", 0.375, 0.625, 0.2185], ["As", 0.625, 0.375, 0.2185], ["As", 0.875, 0.125, 0.2185], ["As", 0.625, 0.875, 0.2185], ["As", 0.875, 0.625, 0.2185], ["Ga", 0.0, 0.25, 0.1748], ["Ga", 0.25, 0.0, 0.1748], ["Ga", 0.0, 0.75, 0.1748], ["Ga", 0.25, 0.5, 0.1748], ["Ga", 0.5, 0.25, 0.1748], ["Ga", 0.75, 0.0, 0.1748], ["Ga", 0.5, 0.75, 0.1748], ["Ga", 0.75, 0.5, 0.1748], ["As", 0.125, 0.125, 0.1311], ["As", 0.375, 0.375, 0.1311], ["As", 0.125, 0.625, 0.1311], ["As", 0.375, 0.875, 0.1311], ["As", 0.625, 0.125, 0.1311], ["As", 0.875, 0.375, 0.1311], ["As", 0.625, 0.625, 0.1311], ["As", 0.875, 0.875, 0.1311], ["Ga", 0.9998, 0.9955, 0.0866], ["Ga", 0.2472, 0.2554, 0.0869], ["Ga", 0.9951, 0.5046, 0.0868], ["Ga", 0.2504, 0.7515, 0.0866], ["Ga", 0.5057, 0.9937, 0.0868], ["Ga", 0.7546, 0.2489, 0.0873], ["Ga", 0.4986, 0.4996, 0.0891], ["Ga", 0.7483, 0.7624, 0.0837], ["As", 0.1091, 0.3716, 0.0416], ["As", 0.3866, 0.1309, 0.0478], ["As", 0.1283, 0.879, 0.041], ["As", 0.3705, 0.616, 0.0449], ["As", 0.6365, 0.3876, 0.047], ["As", 0.8716, 0.1162, 0.0409], ["As", 0.6221, 0.8842, 0.0333], ["As", 0.8888, 0.6468, 0.0425], ["Ga", 0.0129, 0.2154, 0.9966], ["Ga", 0.2483, 0.0257, 0.005], ["Ga", 0.0337, 0.7362, 0.9913], ["Ga", 0.221, 0.5127, 0.0016], ["Ga", 0.5331, 0.2425, 0.008], ["Ga", 0.7372, 0.0395, 0.9858], ["Ga", 0.5048, 0.7205, 0.9998], ["Ga", 0.747, 0.5331, 0.0053], ["O", 0.7661, 0.077, 0.5589], ["O", 0.5231, 0.081, 0.9006], ["O", 0.5618, 0.7271, 0.7918], ["O", 0.2683, 0.7953, 0.8902], ["O", 0.0678, 0.2649, 0.8194], ["Y", 0.814, 0.3493, 0.921], ["Y", 0.9156, 0.7377, 0.8795], ["O", 0.8515, 0.5901, 0.5143], ["O", 0.4017, 0.5663, 0.6924], ["Al", 0.5464, 0.9434, 0.7013], ["O", 0.6324, 0.112, 0.4565], ["O", 0.8114, 0.1601, 0.8679], ["O", 0.2741, 0.1811, 0.5914], ["Y", 0.794, 0.4972, 0.8281], ["O", 0.4282, 0.2799, 0.8794], ["O", 0.3831, 0.4022, 0.462], ["Al", 0.1058, 0.5797, 0.8121], ["O", 0.1384, 0.484, 0.7691], ["Y", 0.8141, 0.9719, 0.7301], ["O", 0.4369, 0.2333, 0.5275], ["O", 0.0497, 0.6464, 0.7088], ["O", 0.6859, 0.5764, 0.7602], ["O", 0.5651, 0.7668, 0.7048], ["Y", 0.6832, 0.9944, 0.8725], ["O", 0.1533, 0.1445, 0.9788], ["Y", 0.6034, 0.6553, 0.9141], ["O", 0.1083, 0.3251, 0.6601], ["Y", 0.7587, 0.3208, 0.7109], ["Y", 0.2774, 0.3476, 0.6252], ["Y", 0.8922, 0.5861, 0.7421], ["Y", 0.1849, 0.293, 0.7638], ["O", 0.9004, 0.8632, 0.4653], ["Al", 0.5276, 0.669, 0.5913], ["O", 0.1014, 0.6377, 0.4604], ["O", 0.5585, 0.3518, 0.7155], ["Al", 0.9033, 0.1057, 0.9081], ["Al", 0.0702, 0.0375, 0.7551], ["O", 0.5023, 0.1064, 0.7276], ["O", 0.9496, 0.6131, 0.812], ["O", 0.5546, 0.547, 0.4916], ["O", 0.4433, 0.8952, 0.8395], ["O", 0.2833, 0.0599, 0.8731], ["O", 0.802, 0.0114, 0.9341], ["O", 0.1979, 0.9048, 0.6132], ["O", 0.6786, 0.7279, 0.48], ["Al", 0.4511, 0.2346, 0.706], ["O", 0.3019, 0.8022, 0.4824], ["O", 0.7687, 0.612, 0.8813], ["O", 0.5913, 0.579, 0.633], ["Y", 0.0193, 0.5008, 0.6507], ["O", 0.8364, 0.4696, 0.966], ["Y", 0.608, 0.1337, 0.5236], ["O", 0.2018, 0.0558, 0.722], ["Y", 0.8676, 0.3983, 0.5345], ["O", 0.8624, 0.4712, 0.6891], ["O", 0.198, 0.5425, 0.6215], ["O", 0.5525, 0.1042, 0.596], ["Y", 0.2845, 0.6104, 0.9145], ["O", 0.4339, 0.728, 0.9479], ["Al", 0.5148, 0.41, 0.8727], ["Y", 0.0382, 0.149, 0.6719], ["O", 0.4802, 0.382, 0.5973], ["O", 0.2116, 0.8058, 0.7032], ["Y", 0.9926, 0.7216, 0.5127], ["Al", 0.4091, 0.1477, 0.848], ["Al", 0.2954, 0.9332, 0.7145], ["O", 0.0676, 0.8387, 0.8537], ["O", 0.9386, 0.2166, 0.9446], ["Al", 0.1378, 0.5067, 0.5701], ["O", 0.3879, 0.864, 0.5572], ["Al", 0.1708, 0.1508, 0.8456], ["Y", 0.2498, 0.8654, 0.8244], ["O", 0.8386, 0.3852, 0.7726], ["O", 0.6071, 0.9368, 0.7597], ["Y", 0.7521, 0.0919, 0.626], ["Al", 0.0586, 0.7995, 0.6918], ["Al", 0.5528, 0.569, 0.7918], ["O", 0.415, 0.6179, 0.5578], ["O", 0.613, 0.8395, 0.9023], ["O", 0.9992, 0.7998, 0.9396], ["O", 0.992, 0.47, 0.5847], ["O", 0.4197, 0.5284, 0.7706], ["Al", 0.5253, 0.2421, 0.6167], ["Al", 0.5474, 0.2195, 0.9235], ["Y", 0.4257, 0.4314, 0.5302], ["Al", 0.0508, 0.2485, 0.4912], ["O", 0.6684, 0.3024, 0.6313], ["O", 0.4071, 0.9529, 0.6767], ["Al", 0.3357, 0.9318, 0.5108], ["Y", 0.2714, 0.2608, 0.9374], ["O", 0.0277, 0.0556, 0.8795], ["Y", 0.8835, 0.2152, 0.8023], ["Al", 0.0414, 0.8967, 0.6079], ["O", 0.6802, 0.9816, 0.6775], ["Al", 0.9823, 0.9597, 0.8349], ["O", 0.2942, 0.9637, 0.9559], ["O", 0.8449, 0.8966, 0.8538], ["O", 0.8504, 0.172, 0.6787], ["O", 0.6308, 0.625, 0.9805], ["O", 0.3361, 0.3319, 0.722], ["Y", 0.9458, 0.0559, 0.5427], ["Y", 0.2433, 0.6349, 0.7365], ["Al", 0.661, 0.7305, 0.747], ["O", 0.7343, 0.1531, 0.7586], ["Y", 0.2677, 0.7269, 0.5916], ["O", 0.4478, 0.2696, 0.9613], ["Y", 0.4278, 0.903, 0.9102], ["O", 0.4815, 0.9582, 0.4896], ["Y", 0.3592, 0.0086, 0.6078], ["O", 0.2063, 0.2534, 0.49], ["O", 0.8054, 0.7744, 0.7388], ["Al", 0.5004, 0.6652, 0.6696], ["O", 0.4536, 0.5419, 0.8907], ["O", 0.2536, 0.0469, 0.5263], ["O", 0.0043, 0.7852, 0.6424], ["O", 0.7383, 0.279, 0.4984], ["O", 0.1401, 0.6469, 0.5482], ["O", 0.1307, 0.0208, 0.8072], ["O", 0.2639, 0.4442, 0.9521], ["O", 0.6282, 0.3466, 0.9045], ["O", 0.2454, 0.3992, 0.5575], ["Y", 0.4955, 0.7479, 0.5047], ["Al", 0.5945, 0.0991, 0.7705], ["Y", 0.1397, 0.92, 0.9163], ["O", 0.2003, 0.6961, 0.7974], ["O", 0.6288, 0.7135, 0.5551], ["O", 0.6463, 0.1729, 0.9702], ["O", 0.0087, 0.1007, 0.4777], ["O", 0.155, 0.6398, 0.9731], ["O", 0.003, 0.8709, 0.5558], ["Al", 0.4918, 0.8653, 0.7906], ["O", 0.5946, 0.4678, 0.8298], ["O", 0.0261, 0.1861, 0.7422], ["Al", 0.0713, 0.3719, 0.8612], ["O", 0.139, 0.5142, 0.8605], ["O", 0.9163, 0.3912, 0.8653], ["Al", 0.4397, 0.4495, 0.7255], ["O", 0.0036, 0.9366, 0.7152], ["O", 0.2943, 0.2042, 0.8128], ["Al", 0.2847, 0.1955, 0.5359], ["O", 0.9913, 0.2427, 0.5412], ["O", 0.9235, 0.0189, 0.7875], ["O", 0.6888, 0.4771, 0.5599], ["O", 0.4189, 0.2199, 0.6545], ["Al", 0.6266, 0.4431, 0.6077], ["O", 0.9871, 0.3876, 0.4763], ["O", 0.3629, 0.8793, 0.7611], ["O", 0.543, 0.1155, 0.8197], ["O", 0.968, 0.0374, 0.6168], ["O", 0.441, 0.7439, 0.6284], ["Al", 0.6964, 0.6078, 0.5201], ["O", 0.1539, 0.2664, 0.8873]]}, "structure_after_r2scan": {"lattice_angstrom": [[11.336, 0.0, 0.0], [0.0, 11.336, 0.0], [0.0, 0.0, 32.423]], "sites_fractional": [["Ga", 0.9737, 0.9847, 0.4367], ["Ga", 0.2809, 0.2814, 0.4421], ["Ga", 0.0225, 0.4997, 0.4373], ["Ga", 0.2189, 0.734, 0.4384], ["Ga", 0.5163, 0.0067, 0.4346], ["Ga", 0.7256, 0.2337, 0.443], ["Ga", 0.495, 0.489, 0.4383], ["Ga", 0.7736, 0.7734, 0.4393], ["As", 0.1385, 0.3732, 0.3931], ["As", 0.372, 0.1259, 0.3974], ["As", 0.1196, 0.8777, 0.3942], ["As", 0.3733, 0.6281, 0.3972], ["As", 0.6277, 0.3747, 0.3955], ["As", 0.8661, 0.1285, 0.3949], ["As", 0.632, 0.873, 0.3925], ["As", 0.8754, 0.6189, 0.3972], ["Ga", 0.0004, 0.2486, 0.3514], ["Ga", 0.2486, 0.0009, 0.3511], ["Ga", 0.9969, 0.7464, 0.3513], ["Ga", 0.2549, 0.5032, 0.3496], ["Ga", 0.4994, 0.2491, 0.3515], ["Ga", 0.7498, 0.0035, 0.349], ["Ga", 0.5, 0.7491, 0.3507], ["Ga", 0.7511, 0.5012, 0.351], ["As", 0.125, 0.125, 0.3059], ["As", 0.375, 0.375, 0.3059], ["As", 0.125, 0.625, 0.3059], ["As", 0.375, 0.875, 0.3059], ["As", 0.625, 0.125, 0.3059], ["As", 0.875, 0.375, 0.3059], ["As", 0.625, 0.625, 0.3059], ["As", 0.875, 0.875, 0.3059], ["Ga", 0.0, 0.0, 0.2622], ["Ga", 0.25, 0.25, 0.2622], ["Ga", 0.0, 0.5, 0.2622], ["Ga", 0.25, 0.75, 0.2622], ["Ga", 0.5, 0.0, 0.2622], ["Ga", 0.75, 0.25, 0.2622], ["Ga", 0.5, 0.5, 0.2622], ["Ga", 0.75, 0.75, 0.2622], ["As", 0.125, 0.375, 0.2185], ["As", 0.375, 0.125, 0.2185], ["As", 0.125, 0.875, 0.2185], ["As", 0.375, 0.625, 0.2185], ["As", 0.625, 0.375, 0.2185], ["As", 0.875, 0.125, 0.2185], ["As", 0.625, 0.875, 0.2185], ["As", 0.875, 0.625, 0.2185], ["Ga", 0.0, 0.25, 0.1748], ["Ga", 0.25, 0.0, 0.1748], ["Ga", 0.0, 0.75, 0.1748], ["Ga", 0.25, 0.5, 0.1748], ["Ga", 0.5, 0.25, 0.1748], ["Ga", 0.75, 0.0, 0.1748], ["Ga", 0.5, 0.75, 0.1748], ["Ga", 0.75, 0.5, 0.1748], ["As", 0.125, 0.125, 0.1311], ["As", 0.375, 0.375, 0.1311], ["As", 0.125, 0.625, 0.1311], ["As", 0.375, 0.875, 0.1311], ["As", 0.625, 0.125, 0.1311], ["As", 0.875, 0.375, 0.1311], ["As", 0.625, 0.625, 0.1311], ["As", 0.875, 0.875, 0.1311], ["Ga", 0.0, 0.9947, 0.0859], ["Ga", 0.2473, 0.2531, 0.0868], ["Ga", 0.9964, 0.5022, 0.0867], ["Ga", 0.2504, 0.7504, 0.086], ["Ga", 0.5057, 0.9923, 0.0864], ["Ga", 0.754, 0.2482, 0.0867], ["Ga", 0.4995, 0.4982, 0.0887], ["Ga", 0.7489, 0.7603, 0.0836], ["As", 0.1064, 0.3649, 0.0414], ["As", 0.3816, 0.1247, 0.0468], ["As", 0.1258, 0.8748, 0.0397], ["As", 0.3681, 0.6109, 0.0443], ["As", 0.6327, 0.3822, 0.0455], ["As", 0.8701, 0.1136, 0.0401], ["As", 0.6209, 0.879, 0.0328], ["As", 0.8883, 0.6417, 0.0422], ["Ga", 0.0113, 0.2093, 0.9947], ["Ga", 0.2454, 0.0198, 0.002], ["Ga", 0.0324, 0.7271, 0.9904], ["Ga", 0.2194, 0.5027, 0.0014], ["Ga", 0.5271, 0.2349, 0.0071], ["Ga", 0.7362, 0.0317, 0.9854], ["Ga", 0.5045, 0.7126, 0.9992], ["Ga", 0.747, 0.5261, 0.0049], ["O", 0.7614, 0.0601, 0.5562], ["O", 0.5293, 0.0606, 0.9026], ["O", 0.5503, 0.705, 0.7882], ["O", 0.2634, 0.7817, 0.8893], ["O", 0.0603, 0.2462, 0.8145], ["Y", 0.8087, 0.3408, 0.9204], ["Y", 0.914, 0.717, 0.8779], ["O", 0.8432, 0.5817, 0.5135], ["O", 0.3954, 0.5481, 0.6895], ["Al", 0.5393, 0.9302, 0.6991], ["O", 0.6242, 0.1105, 0.4549], ["O", 0.8064, 0.1404, 0.8654], ["O", 0.2394, 0.1795, 0.5985], ["Y", 0.7882, 0.4783, 0.8268], ["O", 0.4204, 0.2626, 0.8763], ["O", 0.3883, 0.3864, 0.4641], ["Al", 0.1, 0.5603, 0.8094], ["O", 0.1311, 0.4665, 0.7656], ["Y", 0.805, 0.9471, 0.7294], ["O", 0.4402, 0.2339, 0.5447], ["O", 0.0416, 0.6304, 0.707], ["O", 0.6748, 0.5527, 0.757], ["O", 0.5574, 0.7508, 0.7027], ["Y", 0.6836, 0.975, 0.8732], ["O", 0.1513, 0.1401, 0.9767], ["Y", 0.6026, 0.6379, 0.9137], ["O", 0.0994, 0.325, 0.6648], ["Y", 0.7563, 0.3068, 0.7114], ["Y", 0.2734, 0.3438, 0.6318], ["Y", 0.8853, 0.5702, 0.741], ["Y", 0.1737, 0.2752, 0.7567], ["O", 0.8995, 0.8577, 0.4645], ["Al", 0.5238, 0.6606, 0.5902], ["O", 0.0989, 0.635, 0.459], ["O", 0.5557, 0.3336, 0.7089], ["Al", 0.9003, 0.0951, 0.9061], ["Al", 0.0609, 0.018, 0.7513], ["O", 0.5, 0.0917, 0.7231], ["O", 0.9432, 0.5948, 0.8099], ["O", 0.5474, 0.5482, 0.4896], ["O", 0.4401, 0.8706, 0.8382], ["O", 0.2812, 0.0436, 0.8659], ["O", 0.8012, 0.0013, 0.9337], ["O", 0.1923, 0.8928, 0.6121], ["O", 0.6741, 0.7284, 0.4797], ["Al", 0.452, 0.2152, 0.6973], ["O", 0.2934, 0.8107, 0.4815], ["O", 0.7672, 0.5897, 0.8809], ["O", 0.5919, 0.5713, 0.6316], ["Y", 0.0092, 0.4955, 0.6493], ["O", 0.8327, 0.4641, 0.9641], ["Y", 0.6058, 0.1156, 0.5231], ["O", 0.1927, 0.0371, 0.7192], ["Y", 0.8577, 0.3899, 0.5338], ["O", 0.8533, 0.4594, 0.6877], ["O", 0.1922, 0.5289, 0.6202], ["O", 0.5442, 0.0789, 0.5918], ["Y", 0.2871, 0.6023, 0.9162], ["O", 0.4312, 0.7152, 0.9472], ["Al", 0.5091, 0.3922, 0.8719], ["Y", 0.0252, 0.1462, 0.6666], ["O", 0.4626, 0.3906, 0.6013], ["O", 0.2068, 0.7866, 0.7013], ["Y", 0.9898, 0.7099, 0.5123], ["Al", 0.3959, 0.1404, 0.8413], ["Al", 0.2886, 0.916, 0.7125], ["O", 0.0637, 0.8216, 0.8518], ["O", 0.9352, 0.2078, 0.9424], ["Al", 0.134, 0.4902, 0.5694], ["O", 0.3814, 0.8554, 0.5562], ["Al", 0.1637, 0.1333, 0.8403], ["Y", 0.2448, 0.8478, 0.8227], ["O", 0.8345, 0.3681, 0.7714], ["O", 0.5984, 0.9215, 0.7583], ["Y", 0.73, 0.0823, 0.6229], ["Al", 0.0545, 0.7813, 0.6894], ["Al", 0.5432, 0.5463, 0.7895], ["O", 0.4099, 0.6139, 0.5558], ["O", 0.6112, 0.8206, 0.9018], ["O", 0.9967, 0.7833, 0.9377], ["O", 0.9862, 0.4575, 0.5833], ["O", 0.4131, 0.5002, 0.7673], ["Al", 0.5037, 0.2311, 0.6004], ["Al", 0.5472, 0.2001, 0.9237], ["Y", 0.4284, 0.4328, 0.5319], ["Al", 0.0469, 0.2416, 0.4911], ["O", 0.6554, 0.2818, 0.6146], ["O", 0.3999, 0.9373, 0.6751], ["Al", 0.3329, 0.9353, 0.5122], ["Y", 0.2672, 0.2526, 0.9335], ["O", 0.0211, 0.0385, 0.8769], ["Y", 0.8753, 0.1948, 0.8005], ["Al", 0.0371, 0.8838, 0.6065], ["O", 0.6754, 0.9664, 0.6764], ["Al", 0.9762, 0.9408, 0.8329], ["O", 0.2886, 0.9568, 0.9526], ["O", 0.8408, 0.8742, 0.8522], ["O", 0.8383, 0.1736, 0.6712], ["O", 0.6307, 0.6189, 0.9803], ["O", 0.3317, 0.3118, 0.7124], ["Y", 0.9423, 0.0457, 0.5425], ["Y", 0.2376, 0.6157, 0.7344], ["Al", 0.6499, 0.7064, 0.7443], ["O", 0.7278, 0.1357, 0.7565], ["Y", 0.2618, 0.718, 0.5903], ["O", 0.4426, 0.2535, 0.9592], ["Y", 0.4257, 0.8896, 0.908], ["O", 0.4786, 0.9583, 0.4895], ["Y", 0.3468, 0.0074, 0.6062], ["O", 0.2035, 0.2446, 0.4914], ["O", 0.794, 0.7529, 0.7382], ["Al", 0.4938, 0.6494, 0.6676], ["O", 0.4508, 0.5239, 0.8915], ["O", 0.2713, 0.056, 0.5343], ["O", 0.0039, 0.7661, 0.6393], ["O", 0.733, 0.2693, 0.4985], ["O", 0.137, 0.6295, 0.5465], ["O", 0.1224, 0.0025, 0.8038], ["O", 0.2581, 0.4333, 0.9514], ["O", 0.6229, 0.3277, 0.9031], ["O", 0.2415, 0.3795, 0.5569], ["Y", 0.4893, 0.7485, 0.5045], ["Al", 0.5862, 0.0838, 0.7676], ["Y", 0.134, 0.9053, 0.9143], ["O", 0.1948, 0.6769, 0.7951], ["O", 0.6222, 0.711, 0.5542], ["O", 0.6442, 0.1645, 0.9709], ["O", 0.0098, 0.0925, 0.4775], ["O", 0.1561, 0.6322, 0.9737], ["O", 0.0036, 0.8605, 0.5537], ["Al", 0.4854, 0.8465, 0.7887], ["O", 0.5876, 0.4504, 0.8287], ["O", 0.0122, 0.1649, 0.7376], ["Al", 0.0639, 0.3507, 0.8571], ["O", 0.1286, 0.4927, 0.8571], ["O", 0.9085, 0.368, 0.8625], ["Al", 0.4359, 0.4284, 0.7209], ["O", 0.9939, 0.9113, 0.7143], ["O", 0.2835, 0.1936, 0.8065], ["Al", 0.2684, 0.2114, 0.5442], ["O", 0.984, 0.2345, 0.5405], ["O", 0.9148, 0.9991, 0.7857], ["O", 0.6677, 0.4735, 0.5565], ["O", 0.421, 0.1983, 0.6459], ["Al", 0.6147, 0.4328, 0.6057], ["O", 0.9842, 0.3823, 0.4765], ["O", 0.3554, 0.8647, 0.7598], ["O", 0.529, 0.102, 0.816], ["O", 0.9645, 0.0231, 0.6149], ["O", 0.432, 0.7279, 0.6271], ["Al", 0.6886, 0.6054, 0.5188], ["O", 0.1489, 0.2459, 0.8828]]}, "definitions": "The barrier for holes is the channel's valence edge less the insulator's, and that for electrons is the insulator's conduction edge less the channel's. By our own rule, the glass's valence edge passes over one filled level for every 20 anions, which in oxides usually puts it 0.2 to 0.7 eV under the highest, and with nitrogen can put it further. Its conduction edge passes over up to as many empty levels that are spread over fewer than ten atoms.", "run_times": ["r²SCAN and HSE06 on the channel's crystal in our DFT code (8 atoms): 46 s on 16 vCPUs (Intel Xeon).", "melt, quench and vibrations of the glass with PET-MAD, 6 runs (110 atoms): 1,494 to 2,301 s each on 4 vCPUs (AMD EPYC).", "r²SCAN relaxation of the glass in our DFT code, 6 runs (110 atoms): 90 to 662 s each on 16 vCPUs (AMD EPYC, Intel Xeon).", "levels of the glass in our DFT code, once with HSE06 and twice with dielectric-dependent PBE0, 6 runs (110 atoms): 173 to 328 s each on 16 vCPUs (AMD EPYC, Intel Xeon).", "melt and quench of the insulator on the channel with PET-MAD, 10 runs (240 atoms): 968 to 1,513 s each on 16 vCPUs (AMD EPYC, Intel Xeon).", "r²SCAN relaxation of the stack in our DFT code, 10 runs (240 atoms): 226 to 551 s each on 16 vCPUs (Intel Xeon)."]}